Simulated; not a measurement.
{"material": "amorphous Ge₂₆Se₄₀S₃₄", "family": "selector and phase-change alloys", "design": {"base": "Ge", "second": "S", "second_percent": 34, "third": "Se", "third_percent": 40, "fourth": null, "fourth_percent": 0}, "nominal_atomic_percent": {"Ge": 26.0, "S": 34.0, "Se": 40.0}, "method": "One cell of this glass, which learned potentials quenched from the melt and DFT then relaxed. One cell's values scatter about the glass's. The melts were cooled under a load, which was chosen to bring six trial glasses near their measured densities. So fast a quench leaves more disorder than a real glass has, and the composition may really crystallise or unmix. VASP then calculated the cells in r²SCAN+rVV10 at one k-point, without spin. A cell counts as relaxed if no force is over 0.15 eV/Å. A learned potential proposes how the ions follow a strain or a field, and directions in which it slides are pinned. That can leave one cell's modulus a fifth too high. The moduli are Voigt's averages, an upper bound. Neighbours are counted within 0.4 Å of the sum of their covalent radii but not across four-membered rings, and their means are over the atoms. The mean bond length averages each kind of bond's median. The formation energy is from the elements' crystals and molecules, whose runs had their own cutoff and k-meshes, with no correction. The electrons' responses are plain r²SCAN's. The spectrum is of independent electrons on a finer mesh, with the empty bands raised by HSE06's shift. Tauc's line is fitted where α is 100,000 to 400,000 per cm. The index is at 1550 nm, from that spectrum alone. The index leaves out the defects' absorption, below the Tauc gap or under 0.25 eV in r²SCAN. A nearly gapless cell's index can be a fifth from the others'.", "check_against_measurements": {"summary": "Against measurements on chalcogenide films and glasses, this method's mean error, and its root-mean-square error in a change, were: density 3% low and 4% (32 cases, and 1 with no value); Young's modulus 14% low and 20% (32 cases); index 7% high and 11% (18 cases); dielectric constant κ 4% high and 24% (8 cases, and 2 with no value); Tauc gap 22% low and 29% (27 cases). Over amorphous materials of all sorts, they were 1% high and 2% for 50 bond lengths, and 1% high and 13% for 53 coordination numbers. Between like materials the Tauc gap did no better than predicting no change. There were too few cases to judge dielectric constant κ. No formation energy or thermal conductivity was compared.", "properties": {"density": {"bar": "met", "least_change_taken_as_resolved": "10%"}, "Young's modulus": {"bar": "missed, with an error in a change of 20%, against a bar of 13% and 44% for predicting no change", "least_change_taken_as_resolved": "22%"}, "refractive index": {"bar": "missed, with an error in a change of 11%, against a bar of 3.5% and 22% for predicting no change", "least_change_taken_as_resolved": "13%"}, "mean bond length": {"bar": "missed, with an error in a change of 2.7% among films, against a bar of 2% and 22% for predicting no change", "least_change_taken_as_resolved": "4%"}, "mean coordination number": {"bar": "missed, with an error in a change of 13% (15% among films), against a bar of 10% and 69% for predicting no change", "least_change_taken_as_resolved": "17%"}}, "failed": {"Tauc gap, between like materials": "an error in a change of 29%, against a bar of 9% and 24% for predicting no change"}}, "atoms_in_the_cell": {"Ge": 26, "S": 34, "Se": 40}, "density_g_per_cm3": 3.61, "youngs_modulus_gpa": 16.895, "mean_coordination": 2.52, "mean_bond_length_angstrom": 2.304, "formation_energy_ev_per_atom": -0.184, "static_dielectric_constant": 7.454, "refractive_index": 2.342, "tauc_gap_ev": 1.875, "bulk_modulus_gpa": 11.729, "shear_modulus_gpa": 6.705, "electronic_dielectric_constant": 5.49, "hse06_gap_between_levels_at_gamma_ev": 1.516, "failures": [], "structure_from_the_learned_potential": {"cubic_cell_side_angstrom": 14.205, "positions_angstrom": {"Ge": [[0.065, 8.69, 11.803], [1.395, 9.566, 3.653], [0.848, 13.457, 8.68], [5.465, 11.268, 11.913], [11.597, 3.796, 6.447], [9.109, 1.582, 11.226], [7.348, 5.685, 2.553], [7.129, 10.837, 0.931], [9.694, 12.789, 1.951], [8.483, 7.019, 9.488], [12.669, 0.347, 1.582], [13.398, 7.321, 0.008], [2.257, 11.295, 10.994], [7.898, 9.424, 7.231], [10.235, 4.27, 2.152], [8.401, 4.456, 13.481], [0.088, 8.41, 6.562], [3.305, 1.72, 7.993], [3.752, 0.812, 4.689], [11.674, 6.339, 8.001], [12.118, 0.134, 10.061], [3.158, 3.198, 10.96], [0.973, 5.306, 12.204], [8.49, 10.249, 3.953], [10.852, 13.275, 13.034], [1.423, 13.075, 2.777]], "S": [[0.123, 10.693, 10.903], [7.738, 4.435, 4.4], [9.096, 9.145, 9.081], [8.087, 12.506, 9.913], [8.59, 3.12, 8.366], [10.507, 0.679, 2.044], [8.524, 9.4, 1.891], [10.323, 3.612, 0.03], [13.412, 12.321, 7.713], [2.303, 12.676, 12.757], [1.289, 0.973, 7.331], [3.341, 9.073, 4.681], [2.997, 12.936, 4.358], [2.682, 12.227, 8.997], [12.877, 14.021, 13.631], [10.588, 5.761, 6.132], [11.136, 12.529, 10.959], [9.464, 6.358, 2.181], [13.471, 5.173, 13.67], [0.925, 3.389, 11.107], [7.47, 12.945, 1.63], [5.858, 7.198, 3.254], [9.012, 0.332, 13.08], [5.078, 10.285, 1.673], [7.78, 3.358, 11.637], [3.037, 9.975, 6.496], [3.698, 1.222, 10.127], [14.027, 10.098, 5.105], [2.052, 8.627, 7.69], [7.299, 6.269, 7.734], [4.774, 3.718, 3.597], [8.875, 3.009, 3.466], [10.52, 11.589, 0.252], [0.091, 0.08, 10.594]], "Se": [[1.35, 8.283, 13.792], [8.123, 0.53, 9.308], [7.465, 11.701, 6.76], [2.644, 3.823, 3.07], [10.509, 5.923, 10.013], [1.486, 10.901, 1.719], [0.085, 2.116, 1.605], [4.461, 13.035, 13.194], [0.633, 7.228, 3.114], [7.004, 6.892, 11.349], [11.377, 2.227, 10.827], [13.379, 13.279, 3.476], [6.415, 11.127, 4.726], [12.432, 8.592, 7.987], [3.06, 5.553, 13.373], [1.83, 0.566, 1.154], [12.59, 2.679, 4.59], [6.007, 11.839, 9.686], [9.139, 8.53, 5.401], [12.714, 7.84, 2.217], [0.637, 6.876, 10.426], [6.56, 4.309, 0.791], [3.816, 9.589, 11.447], [12.496, 4.308, 2.921], [4.192, 4.834, 9.6], [0.195, 6.318, 5.309], [13.359, 4.659, 7.89], [3.852, 3.318, 13.194], [7.48, 10.475, 12.839], [1.923, 2.381, 4.815], [9.964, 2.158, 7.022], [8.639, 6.809, 13.017], [12.079, 8.54, 12.698], [10.222, 11.858, 4.036], [5.969, 8.044, 7.568], [5.0, 8.11, 1.397], [11.927, 14.032, 7.7], [3.117, 4.079, 7.636], [4.977, 0.652, 6.719], [5.269, 1.633, 3.026]]}}, "structure_relaxed_by_dft": {"cubic_cell_side_angstrom": 14.133, "positions_angstrom": {"Ge": [[0.068, 8.71, 11.725], [1.402, 9.383, 3.567], [0.867, 13.438, 8.545], [5.423, 11.131, 11.846], [11.407, 3.793, 6.498], [9.03, 1.55, 11.162], [7.35, 5.705, 2.548], [7.073, 10.813, 0.934], [9.673, 12.72, 1.963], [8.397, 6.891, 9.424], [12.654, 0.34, 1.57], [13.286, 7.295, 14.118], [2.253, 11.275, 10.866], [7.791, 9.343, 7.209], [10.241, 4.272, 2.168], [8.426, 4.446, 13.442], [0.108, 8.314, 6.611], [3.333, 1.754, 7.98], [3.724, 0.824, 4.681], [11.578, 6.468, 7.945], [12.039, 0.078, 9.952], [3.202, 3.2, 10.954], [0.976, 5.311, 12.112], [8.408, 10.195, 3.945], [10.829, 13.205, 12.978], [1.413, 12.973, 2.791]], "S": [[0.107, 10.704, 10.803], [7.777, 4.46, 4.398], [9.059, 9.015, 9.029], [8.055, 12.354, 9.864], [8.254, 3.121, 8.332], [10.486, 0.688, 2.035], [8.45, 9.351, 1.869], [10.34, 3.563, 0.054], [13.381, 12.304, 7.511], [2.317, 12.637, 12.643], [1.277, 1.126, 7.307], [3.357, 9.019, 4.648], [2.967, 12.864, 4.403], [2.703, 12.209, 8.862], [12.875, 13.92, 13.544], [10.574, 5.821, 6.053], [11.067, 12.419, 10.901], [9.472, 6.375, 2.113], [13.367, 5.143, 13.52], [0.963, 3.425, 10.947], [7.448, 12.922, 1.629], [5.826, 7.197, 3.256], [8.978, 0.329, 13.037], [5.022, 10.283, 1.697], [7.774, 3.38, 11.583], [2.969, 9.986, 6.414], [3.695, 1.202, 10.107], [13.938, 9.885, 5.045], [2.106, 8.615, 7.665], [7.17, 6.182, 7.674], [4.761, 3.694, 3.527], [8.809, 3.013, 3.381], [10.518, 11.513, 0.277], [0.082, 0.056, 10.486]], "Se": [[1.314, 8.262, 13.723], [7.959, 0.456, 9.334], [7.444, 11.647, 6.736], [2.638, 3.834, 3.022], [10.44, 5.743, 9.88], [1.451, 10.833, 1.695], [0.137, 2.116, 1.619], [4.477, 12.976, 13.059], [0.818, 7.129, 2.906], [6.969, 6.848, 11.332], [11.289, 2.179, 10.7], [13.303, 13.196, 3.484], [6.347, 11.095, 4.715], [12.35, 8.694, 7.998], [3.027, 5.566, 13.33], [1.802, 0.508, 1.112], [12.413, 2.618, 4.684], [6.005, 11.628, 9.613], [8.943, 8.389, 5.346], [12.733, 7.612, 2.267], [0.704, 6.907, 10.345], [6.562, 4.321, 0.796], [3.738, 9.499, 11.326], [12.46, 4.309, 3.069], [4.365, 4.777, 9.617], [0.133, 6.043, 5.752], [13.495, 4.959, 7.79], [3.766, 3.293, 13.227], [7.425, 10.346, 12.794], [1.912, 2.414, 4.799], [9.685, 2.262, 7.014], [8.617, 6.803, 12.984], [11.989, 8.527, 12.565], [10.159, 11.786, 4.063], [5.861, 7.992, 7.605], [4.932, 8.105, 1.418], [11.844, 13.938, 7.583], [3.235, 4.12, 7.652], [4.969, 0.632, 6.7], [5.233, 1.594, 2.993]]}}, "run_times": ["melt and quench on a learned NEP in LAMMPS, and an anneal on PET-MAD-S 1.6, 6 runs (100 atoms): 1,068 to 1,799 s each on 4 vCPUs (AMD EPYC).", "r²SCAN+rVV10 relaxation in VASP, 6 runs (100 atoms): 329 to 5,560 s each on 16 vCPUs (AMD EPYC, Intel Xeon).", "r²SCAN response to a field in VASP, 3 runs (100 atoms): 1,118 to 7,448 s each on 16 vCPUs (AMD EPYC, Intel Xeon).", "r²SCAN+rVV10 force constants in VASP, 3 runs (100 atoms): 742 to 913 s each on 16 vCPUs (AMD EPYC).", "r²SCAN+rVV10 elastic constants in VASP, 6 runs (100 atoms): 621 to 3,725 s each on 16 vCPUs (AMD EPYC, Intel Xeon).", "HSE06 levels in VASP, 4 runs (100 atoms): 135 to 2,240 s each on 16 vCPUs (AMD EPYC, Intel Xeon).", "r²SCAN optical spectrum in VASP, 4 runs (100 atoms): 505 to 996 s each on 16 vCPUs (Intel Xeon).", "r²SCAN response to a field in VASP, with no result: 152 s on 16 vCPUs (AMD EPYC)."]}